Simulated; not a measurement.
{"formula": "Cu(NH3)2Br", "space_group": "C2/c", "property": "refractive index and optical absorption", "method": {"name": "r²SCAN+rVV10 by independent particles, moved to HSE06's gap, without excitons, local fields, phonons or spin–orbit coupling", "program": "dft", "known_error": "In our tests on 54 crystals with direct gaps over 1.2 eV, it missed the refractive index measured below the gap by 3% on average, while Abbe numbers were about a quarter too high, and absorption near the edge was often only half the measured."}, "notes": ["Local fields would lower the index and the absorption most for light polarised perpendicular to its chains.", "The onsets share the error of HSE06's gap. In our tests on 80 compounds of Cu or Ag, HSE06 missed the measured gap by 0.35 eV on average, and was usually too narrow.", "The remaining notes are on the crystal's structure and ground state.", "r²SCAN+rVV10 puts Cu's and Ag's filled d levels too high, so such a compound's gap is typically 0.6 to 1.1 eV too narrow, and can close."], "structure": {"cell": {"a": 6.652, "b": 12.671, "c": 5.655, "beta": 114.31}, "sites": [["Cu", "4a", 0, 0, 0], ["N", "8f", 0.1731, 0.1236, 0.0924], ["H", "8f", 0.0856, 0.1915, 0.0773], ["H", "8f", 0.216, 0.3806, 0.7172], ["H", "8f", 0.2383, 0.3689, 1.0181], ["Br", "4e", 0, 0.3701, 0.25]], "relaxed_in": "r²SCAN+rVV10", "starting_structure": "a measured one from the Crystallography Open Database"}, "values": {"refractive_index_at_long_wavelengths": 1.77, "electronic_permittivity": 3.12, "refractive_index_at_589_nm": 1.81, "refractive_index_at_589_nm_by_polarisation": {"along b": 1.72, "nearly perpendicular to the bc plane": 1.77, "at 3° from c": 1.93}, "birefringence_at_long_wavelengths": 0.171, "birefringence_at_589_nm": 0.205, "abbe_number": 26, "onset_of_direct_absorption_at_1_per_μm_eV": 4.46, "onset_above_band_gap_eV": 0.97, "onset_of_direct_absorption_at_10_per_μm_eV": 4.75, "direct_absorption_at_589_nm_per_μm": 0, "efficiency_of_an_ideal_solar_cell_0.5_μm_thick_by_direct_absorption_percent": 0.1}, "ground_state": {"method": "r²SCAN+rVV10", "program": "dft", "energy_above_hull_meV_per_atom": 21, "magnetic_order": "none"}, "notes_on_the_results": {"notes": ["Every transition is moved up by 1.18 eV, which makes the least direct gap 3.50 eV, as in HSE06. That is also its band gap.", "The transition across r²SCAN+rVV10's least direct gap, at Γ, is forbidden or nearly so: its Kane energy 2|p|²/m is under 0.01 eV. The first transition at that point whose mean Kane energy is 1 eV or more lies 1.28 eV higher.", "Direct absorption that is under 1 per μm, but can still matter in a thick piece, begins at the least direct gap of 3.50 eV.", "Some polarisation reaches 1 per μm at 4.20 eV, and at 4.79 eV all of them do, a spread of 0.58 eV. The first polarisation lies nearly perpendicular to the bc plane and the last along b, 90° apart. In between, the strongest absorption falls back to 1.8 per μm, at 4.70 eV.", "Up to 10 eV, the mean ε₂, smoothed, has peaks of 3.6 at 4.9 eV, 3.2 at 7.6 eV, 3.3 at 8.8 eV and 3.5 at 9.7 eV."]}, "run_times": {"this_property": ["HSE06 single point with band energies (20 atoms, 48 k-points, bands at 2 k-points): 22 s on 16 vCPUs (AMD EPYC).", "r²SCAN+rVV10 single point with independent-particle optics, 2 runs (20 atoms, 108 k-points): 12 s (1 k-point for the optics, 27 empty bands) and 58 s (52 empty bands) on 16 vCPUs (AMD EPYC).", "Together these used 25 vCPU-minutes."]}}